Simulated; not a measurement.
{"molecule": "Pd(PF3)3", "what": "How tris(trifluorophosphine)palladium ionises, takes up an electron and breaks into ions, in the gas", "formula": "F9P3Pd", "ligands": {"PF3": "trifluorophosphine"}, "about": "Each species is calculated as one molecule in vacuum, in its lowest form found. Molecules are chosen to fill series, and some have never been made.", "series": ["The ions of M(PF3)3, in the gas", "The ions of Pd(PF3)ₙ, in the gas", "Ions by the loss of PF3 from M(PF3)3, in the gas", "Ions by the loss of PF3 from Pd(PF3)ₙ, in the gas"], "method": {"program": "PySCF 2.15.1, with density fitting. Our own code converges most of its orbitals, by direct minimisation, moves the atoms, and does some of its sums in a faster order.", "structures": "Relaxed in ωB97X-D3(BJ) and def2-TZVP (def2-SVP on C and H past 12 atoms), with core potentials beyond Kr, and with diffuse s and p functions for an anion. Differences of its forces gave the harmonic vibrations. Hirshfeld's charges and spins rest on spherical, spin-restricted Hartree–Fock atoms in their ground configurations, with fractional fillings.", "search": "A neutral's shapes, conformers and spins were searched with the learned potential OrbMol-v2, and then with DFT. Each ion was relaxed in its likely spins, first in def2-SVP, from the neutral's structure, from forms that the potential proposed and, with up to 8 atoms, from stretched and bent ones. It's the lowest form that any start reached, even if its bonds changed. Other isomers weren't searched for, and may lie lower.", "energies": "Differences of single points on those structures, with all electrons and scalar relativity (X2C), in x2c-TZVPPall with diffuse s, p and d functions (on H, x2c-TZVPall with a diffuse s). Each electronic state is the lowest found in ωB97X-D3(BJ), and the other methods start from it. Open shells are unrestricted, and so is a singlet where that was found to lower it. The main method is ωB97M-V, whose VV10 term is added after convergence, and B2GP-PLYP is a double hybrid. Each species has the spin that is lowest in ωB97M-V, unless all three other functionals put another lower. PBE0, and r²SCAN more so, tend to spread a hole or an extra electron too widely, which makes such ions too stable. An anion counts only if it holds its electron, in ωB97M-V and at its own structure, since the energy of one that doesn't depends on the basis.", "shared_terms": "Every method's value includes the same spin–orbit shift, from two-component X2C with Boettger's screening, in a split-valence basis, with 30% exact and 70% non-collinear Slater exchange, whose spin part is scaled where a transition metal's spin would otherwise change. In tests that scaling itself lowered a state by up to 0.14 eV (2% of an ionisation energy), and which states had it isn't recorded. The shift can also miss much of a degenerate level's lowering, which matters most in small radicals of heavy metals. Adiabatic values and thresholds are for 0 K, with the same unscaled zero-point energies. Vertical ones have none. An affinity is positive where the anion lies below the neutral.", "neutrals_whose_search_was_refined_in_PBE0-D3(BJ)_in_dft": ["Pd(PF3)3", "Pd(PF3)2", "PF3"]}, "checks_against_measurements": ["On 24 measured vertical ionisation energies of transition metals' compounds (d⁰ and d¹⁰ halides and oxides, metallocenes and two carbonyls), ωB97M-V is off by a mean of 0.22 eV (2.3%), which passes the limit of 5% that was set beforehand, as do its trends. It had no case like this one, so this counts as unchecked.", "On 23 measured adiabatic ionisation energies of transition metals' compounds (small oxides, carbonyls, Cp compounds and three monofluorides), ωB97M-V is off by a mean of 0.22 eV (2.9%), which passes the limit of 5% that was set beforehand, as do its trends. It had no case like this one, so this counts as unchecked.", "On 36 measured adiabatic electron affinities of transition metals' compounds (mostly oxides and carbonyls, with only two halides), ωB97M-V is off by a mean of 0.20 eV (9.8%), which passes the limit of 12% that was set beforehand, as do its trends. It had no case like this one, so this counts as unchecked.", "On 14 measured vertical detachment energies (two thirds of them of metal halides' closed-shell anions), ωB97M-V is off by a mean of 0.13 eV (2.7%), but that is too few to judge. It gave no value for 1 more. Its mean signed error is -2.0%, and its largest is 0.22 eV. Its differences between related molecules are 17% off, and 5 of the 5 that are clearly not zero have the right sign. The other methods' mean errors are PBE0-D3(BJ) 11.1% on 14, r²SCAN-D4 15.0% on 14, B2GP-PLYP-D3(BJ) 5.4% on 14, CCSD(T) 1.2% on 14.", "On 16 measured thresholds of dissociative ionisation (of halomethanes, three hydrides and three carbonyls), ωB97M-V is off by a mean of 0.25 eV (2.1%), which passes the limit of 3% that was set beforehand, as do its trends. It had no case like this one, so this counts as unchecked.", "Vertical affinities and the other thresholds have no check of their own."], "check_of_the_search": "120 of these molecules, of up to 25 atoms, were drawn at random and calculated again from other starts, with twice the search. Of 63 main-group ones, 59 kept their ionisation energies and adiabatic affinity within 0.05 eV (about 0.5% of an ionisation energy), and in 1 a value changed by over 0.2 eV or only one search found the ion. Of 57 with a transition metal, 54 kept their ionisation energies and adiabatic affinity within 0.05 eV (about 0.5% of an ionisation energy), and in none a value changed by over 0.2 eV or only one search found the ion.", "check_in_a_second_code": "Psi4 1.11 repeated ωB97M-V's single points for 56 small molecules drawn at random, from its own first guess and with no search for the electronic state. Of 99 adiabatic ionisation energies and affinities, 88 agree within 0.02 eV (about 0.2% of an ionisation energy, or 1% of an affinity), and 9 differ by over 0.1 eV. In 8 of those Psi4's total energies are the higher, as they would be if it stopped in a higher state. The median difference is 0.3 meV. ", "ionisation": {"vertical_ionisation_energy": {"eV": {"ωB97M-V": 9.63, "PBE0-D3(BJ)": 9.51, "r²SCAN-D4": 9.38, "B2GP-PLYP-D3(BJ)": 9.89}, "agreement": "They agree on its sign, and span 0.51 eV (5% of ωB97M-V's).", "of_which_eV": {"spin–orbit": -0.06}}, "adiabatic_ionisation_energy": {"eV": {"ωB97M-V": 8.4, "PBE0-D3(BJ)": 8.3, "r²SCAN-D4": 8.29, "B2GP-PLYP-D3(BJ)": 8.59}, "agreement": "They agree on its sign, and span 0.30 eV (4% of ωB97M-V's).", "of_which_eV": {"zero-point": 0.03, "spin–orbit": 0.0}}, "the_ion's_relaxation_from_the_neutral's_structure_in_ωB97M-V_eV": -1.32, "the_orbital_that_is_emptied_in_ωB97M-V": {"percent_on": {"Pd 4d": 49, "P 3s": 18, "P 3p": 17, "F 2p": 11, "beyond the free atoms' filled and partly filled shells": 5}, "rms_radius_Å": 1.8, "without_that_electron_it_is_a": "doublet"}}, "attachment": {"vertical_electron_affinity": {"eV": {"ωB97M-V": 0.92, "PBE0-D3(BJ)": 1.06, "r²SCAN-D4": 1.13, "B2GP-PLYP-D3(BJ)": 1.05}, "agreement": "They agree on its sign, and span 0.21 eV (23% of ωB97M-V's).", "of_which_eV": {"spin–orbit": 0.0}}, "adiabatic_electron_affinity": {"eV": {"ωB97M-V": 1.3, "PBE0-D3(BJ)": 1.46, "r²SCAN-D4": 1.6, "B2GP-PLYP-D3(BJ)": 1.44}, "agreement": "They agree on its sign, and span 0.30 eV (23% of ωB97M-V's).", "of_which_eV": {"zero-point": 0.04, "spin–orbit": 0.0}}, "anion's_vertical_detachment_energy": {"eV": {"ωB97M-V": 1.7, "PBE0-D3(BJ)": 1.86, "r²SCAN-D4": 1.92, "B2GP-PLYP-D3(BJ)": 1.86}, "agreement": "They agree on its sign, and span 0.22 eV (13% of ωB97M-V's).", "of_which_eV": {"spin–orbit": 0.0}}, "the_ion's_relaxation_from_the_neutral's_structure_in_ωB97M-V_eV": -0.35, "the_extra_electron's_orbital_in_the_relaxed_anion_in_ωB97M-V": {"percent_on": {"P 3p": 62, "F 2p": 10, "beyond the free atoms' filled and partly filled shells": 24}, "rms_radius_Å": 2.4, "without_that_electron_it_is_a": "singlet"}}, "breaking": {"a_threshold_is": "The least energy that an electron has to bring, for two parts at rest in their lowest forms. An ion can appear later than that, since no barrier or rate of breaking is calculated, and attachment happens only at the molecule's resonances, which aren't calculated either. A negative threshold means that the step gives out energy. To break a bond into neutrals or an ion pair, an electron usually has to excite the molecule first, which can take several eV more than the energy given. Only the breaks that are listed were calculated, and another, such as one within a ligand or the loss of H2 or HX, may need less.", "breaks": [{"parts": [{"species": "Pd(PF3)2", "name": "bis(trifluorophosphine)palladium", "spins": {"Pd(PF3)2": "singlet", "Pd(PF3)2⁺": "doublet", "Pd(PF3)2⁻": "doublet"}, "in_ωB97M-V_eV": {"adiabatic ionisation energy": 8.34, "adiabatic electron affinity": 0.68}}, {"species": "PF3", "name": "phosphorus trifluoride", "spins": {"PF3": "singlet", "PF3⁺": "doublet", "PF3⁻": "doublet"}, "in_ωB97M-V_eV": {"adiabatic ionisation energy": 11.4, "adiabatic electron affinity": -0.36}}], "thresholds": [{"bond dissociation energy at 0 K": "Pd(PF3)3 → Pd(PF3)2 + PF3", "eV": {"ωB97M-V": 0.96, "PBE0-D3(BJ)": 1.06, "r²SCAN-D4": 1.14, "B2GP-PLYP-D3(BJ)": 1.11}, "agreement": "They agree on its sign, and span 0.18 eV (19% of ωB97M-V's).", "of_which_eV": {"zero-point": -0.05, "spin–orbit": 0.01}}, {"dissociative ionisation": "e⁻ + Pd(PF3)3 → Pd(PF3)2⁺ + PF3 + 2 e⁻", "eV": {"ωB97M-V": 9.3, "PBE0-D3(BJ)": 9.42, "r²SCAN-D4": 9.65, "B2GP-PLYP-D3(BJ)": 9.74}, "agreement": "They agree on its sign, and span 0.44 eV (5% of ωB97M-V's).", "of_which_eV": {"zero-point": -0.02, "spin–orbit": -0.01}, "dissociation_energy_of_Pd(PF3)3⁺_into_these_in_ωB97M-V_eV": 0.9}, {"dissociative ionisation": "e⁻ + Pd(PF3)3 → Pd(PF3)2 + PF3⁺ + 2 e⁻", "eV": {"ωB97M-V": 12.36, "PBE0-D3(BJ)": 12.24, "r²SCAN-D4": 12.16, "B2GP-PLYP-D3(BJ)": 12.36}, "agreement": "They agree on its sign, and span 0.20 eV (2% of ωB97M-V's).", "of_which_eV": {"zero-point": -0.02, "spin–orbit": 0.01}, "dissociation_energy_of_Pd(PF3)3⁺_into_these_in_ωB97M-V_eV": 3.96}, {"dissociative attachment": "e⁻ + Pd(PF3)3 → Pd(PF3)2⁻ + PF3", "eV": {"ωB97M-V": 0.28, "PBE0-D3(BJ)": 0.23, "r²SCAN-D4": 0.18, "B2GP-PLYP-D3(BJ)": 0.32}, "agreement": "They agree on its sign, and span 0.14 eV (50% of ωB97M-V's).", "of_which_eV": {"zero-point": -0.09, "spin–orbit": 0.0}, "dissociation_energy_of_Pd(PF3)3⁻_into_these_in_ωB97M-V_eV": 1.58}, {"dissociative attachment": "e⁻ + Pd(PF3)3 → Pd(PF3)2 + PF3⁻", "eV": {"ωB97M-V": 1.32, "PBE0-D3(BJ)": 1.27, "r²SCAN-D4": 1.31, "B2GP-PLYP-D3(BJ)": 1.45}, "agreement": "They agree on its sign, and span 0.18 eV (14% of ωB97M-V's).", "of_which_eV": {"zero-point": -0.13, "spin–orbit": 0.01}, "dissociation_energy_of_Pd(PF3)3⁻_into_these_in_ωB97M-V_eV": 2.62}, {"ion pair": "e⁻ + Pd(PF3)3 → Pd(PF3)2⁺ + PF3⁻ + e⁻", "eV": {"ωB97M-V": 9.66, "PBE0-D3(BJ)": 9.63, "r²SCAN-D4": 9.82, "B2GP-PLYP-D3(BJ)": 10.08}, "agreement": "They agree on its sign, and span 0.45 eV (5% of ωB97M-V's).", "of_which_eV": {"zero-point": -0.1, "spin–orbit": -0.01}}]}], "notes": ["In ωB97M-V the lowest dissociative ionisation here is e⁻ + Pd(PF3)3 → Pd(PF3)2⁺ + PF3 + 2 e⁻, at 9.30 eV. It's the lowest in the other methods too.", "In ωB97M-V the lowest dissociative attachment here is e⁻ + Pd(PF3)3 → Pd(PF3)2⁻ + PF3, at 0.28 eV. It's the lowest in the other methods too."]}, "structures": [{"species": "Pd(PF3)3", "spin": "singlet", "in_ωB97X-D3(BJ)": {"parts": [{"part": "Pd", "count": 1, "Hirshfeld_charge_e": 0.25}, {"part": "PF3", "count": 3, "distances_Å": {"Pd–P": 2.247}, "Hirshfeld_charge_e": -0.08}], "angles_degrees": {"P–Pd–P": [119, 120, 121]}, "zero_point_energy_eV": 0.842, "atoms_Å": "Pd 0.000 0.000 0.000; F 1.471 -1.755 2.439; P 1.696 -0.994 1.087; F 2.892 -0.095 1.544; F 2.502 -2.118 0.355; F -2.077 0.878 2.394; P -2.002 0.159 1.006; F -2.724 -1.177 1.382; F -3.223 0.876 0.336; F -0.507 0.014 -3.225; P 0.276 0.762 -2.096; F 1.678 0.795 -2.795; F -0.152 2.229 -2.434"}}, {"species": "Pd(PF3)3⁺", "spin": "doublet", "⟨S²⟩_in_ωB97M-V": 0.75, "starts_relaxed": {"by the learned potential": 16, "by DFT": 2}, "in_ωB97X-D3(BJ)": {"parts": [{"part": "Pd", "count": 1, "Hirshfeld_charge_e": 0.43, "Hirshfeld_spin": 0.64}, {"part": "PF3", "count": 1, "distances_Å": {"Pd–P": 2.297}, "Hirshfeld_charge_e": 0.19, "Hirshfeld_spin": 0.15}, {"part": "PF3", "count": 2, "distances_Å": {"Pd–P": 2.333}, "Hirshfeld_charge_e": 0.19, "Hirshfeld_spin": 0.11}], "angles_degrees": {"P–Pd–P": [96, 167]}, "zero_point_energy_eV": 0.877, "atoms_Å": "Pd 0.000 0.000 0.000; F 1.442 -1.969 2.219; P 1.769 -1.022 1.049; F 2.799 -0.078 1.690; F 2.666 -1.914 0.171; F -0.940 0.143 3.141; P -1.514 -0.224 1.760; F -2.016 -1.656 2.001; F -2.825 0.576 1.744; F 1.097 -0.673 -3.042; P 1.110 0.456 -2.001; F 2.620 0.715 -1.842; F 0.672 1.669 -2.836"}}, {"species": "Pd(PF3)3⁻", "spin": "doublet", "⟨S²⟩_in_ωB97M-V": 0.76, "starts_relaxed": {"by the learned potential": 16, "by DFT": 2}, "in_ωB97X-D3(BJ)": {"parts": [{"part": "Pd", "count": 1, "Hirshfeld_charge_e": 0.17, "Hirshfeld_spin": 0.18}, {"part": "PF3", "count": 3, "distances_Å": {"Pd–P": 2.185}, "Hirshfeld_charge_e": -0.39, "Hirshfeld_spin": 0.27}], "angles_degrees": {"P–Pd–P": [119, 120, 121]}, "zero_point_energy_eV": 0.803, "atoms_Å": "Pd 0.000 0.000 0.000; F 1.693 -0.807 2.721; P 1.711 -0.755 1.130; F 3.159 -0.099 1.000; F 2.257 -2.249 0.965; F -2.139 -0.127 2.513; P -1.973 0.010 0.936; F -3.093 -1.079 0.592; F -2.976 1.241 0.772; F -0.796 0.431 -3.186; P 0.270 0.734 -2.039; F 1.553 0.344 -2.898; F 0.357 2.293 -2.386"}}], "run_times": ["ωB97X-D3(BJ) relaxations of a neutral species, with its vibrations, and its single points in four functionals and with spin–orbit coupling, and its ions at that structure, its Hartree–Fock orbitals and its dipole in small fields, in PySCF (13 atoms): 1,538 s on 16 vCPUs (AMD EPYC).", "search over the ions' shapes, conformers and spins, with the learned potential OrbMol-v2, 3 runs (4 to 13 atoms): 18 to 27 s each on 4 vCPUs (AMD EPYC).", "ωB97X-D3(BJ) relaxations of a cation, with its vibrations, and its single points in four functionals and with spin–orbit coupling, in PySCF (13 atoms): 1,713 s on 16 vCPUs (AMD EPYC).", "ωB97X-D3(BJ) relaxations of an anion, with its vibrations, and its single points in four functionals and with spin–orbit coupling, in PySCF (13 atoms): 2,254 s on 16 vCPUs (AMD EPYC).", "ωB97X-D3(BJ) relaxations of a neutral species, with its vibrations, and its single points in four functionals and with spin–orbit coupling, and its ions at that structure, its Hartree–Fock orbitals and its dipole in small fields, in PySCF (9 atoms): 1,265 s on 8 vCPUs (AMD EPYC).", "ωB97X-D3(BJ) relaxations of a cation, with its vibrations, and its single points in four functionals and with spin–orbit coupling, in PySCF (9 atoms): 1,745 s on 8 vCPUs (AMD EPYC).", "ωB97X-D3(BJ) relaxations of an anion, with its vibrations, and its single points in four functionals and with spin–orbit coupling, in PySCF (9 atoms): 1,793 s on 8 vCPUs (AMD EPYC).", "ωB97X-D3(BJ) relaxations of a neutral species, with its vibrations, and its single points in four functionals and with spin–orbit coupling, and its ions at that structure, its Hartree–Fock orbitals and its dipole in small fields, in PySCF (4 atoms): 63 s on 4 vCPUs (AMD EPYC).", "ωB97X-D3(BJ) relaxations of a cation, with its vibrations, and its single points in four functionals and with spin–orbit coupling, in PySCF (4 atoms): 135 s on 4 vCPUs (AMD EPYC).", "ωB97X-D3(BJ) relaxations of an anion, with its vibrations, and its single points in four functionals and with spin–orbit coupling, in PySCF (4 atoms): 226 s on 4 vCPUs (AMD EPYC)."]}